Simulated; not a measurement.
{"material": "LaZn₄ on GaSb(001)", "family": "metallic compounds on III–V and II–VI semiconductors", "design": {"semiconductor": "GaSb", "face": "(001)", "contact": "LaZn4"}, "name": "LaZn₄ on GaSb(001)", "semiconductor": "GaSb", "semiconductor_face": "(001)", "contact": "LaZn4", "contact_structure": "relaxed from COD 2018489", "contact_space_group": "Cmcm", "spin": "none, so any magnetic order is left out", "terminating_element": null, "segregated_element": null, "method": "Periodic cells of alternating semiconductor and contact, each with two interfaces and its own orientation of the contact, which takes the strain. The learned potential PET-MAD chose each cell's endings and arrangement. Our DFT code then relaxed all but the semiconductor's middle in r²SCAN (PAW, 480 eV). A barrier joins r²SCAN's Fermi level to the bulk's HSE06 band edges through the electrostatic potential in that middle, with spin–orbit coupling in the valence edge. It and the interface energy are means of the cell's two interfaces. The interface energy is against the bulk semiconductor and the strained contact, whose strain energy is the learned potential's, at the chemical potentials given, and against the pure element for any added atoms. A relaxation has settled once its forces are under 0.12 eV/Å and the next step promises under 0.03 eV, or once they are under 0.35 eV/Å and two steps have gained under 0.03 eV.", "check_against_measurements": {"summary": "This method failed its comparison with measurements on such contacts. Against 47 published barriers of cleanly laid contacts on III–V crystals, nearly all pure metals and two on an antimony-covered face, it was 0.30 eV off (root mean square), and 0.19 eV too low on average. The difference between two contacts on one crystal was 0.22 eV off, which is worse than the 0.17 eV of predicting none, though the difference between two semiconductors under one metal did beat that. These compounds, the ordered alloys and interface energies are unchecked. So these values are this method's, and aren't known to be a real contact's.", "properties": {}}, "notes": ["every interface is clean and at 0 K; the search lets the outer 3 to 4 Å of each crystal mix, which for a reactive metal can take up most or all of the contact, as that may be only 11 Å thick", "the search is short and can miss the lowest arrangement, and the barriers have no image lowering or band bending", "the k-mesh is shifted to leave out the zone's centre, so states at a band's very edge aren't sampled; a negative barrier means that the Fermi level lies in the band, and its size is rough", "VASP supplied the band edges' small steps from the k-mesh to the true extrema, and the spin–orbit shift"], "caution": "Some of these results are doubtful; see the notes after them.", "electron_barrier_eV": 0.12, "hole_barrier_eV": 0.42, "hse06_band_gap_eV": 0.54, "interface_energy_J_per_m2": -0.9, "values_are": "means over the cells", "cells_without_a_result": 0, "barrier_standard_error_eV": 0.56, "barrier_standard_error_is": "from the difference between a cell's two interfaces", "chemical_potentials_against_the_elements_eV": {"Ga": -0.23, "Sb": -0.23, "La": -0.94, "Zn": -0.23}, "cells": [{"contact_face": "(010)", "contact_strains_percent": [1.7, -2.4], "area_angstrom2": 37.6, "formula": "Ga14La9Sb15Zn17", "electron_barrier_eV": 0.12, "hole_barrier_eV": 0.42, "interface_energy_J_per_m2": -0.9, "rough_electron_barriers_at_the_semiconductors_upper_and_lower_faces_from_the_field_in_its_middle_eV": [-0.44, 0.68], "k_mesh": [4, 4, 1], "largest_force_eV_per_angstrom": 0.095, "relaxation_settled": true, "thickest_mixed_layer_angstrom": 2.6, "contact_atoms": 26, "contact_atoms_over_3.6_angstrom_from_the_semiconductors": 15, "structure_from_the_learned_potential": {"lattice_angstrom": [[4.336, 4.336, 0.0], [-4.336, 4.336, 0.0], [4.248, 0.003, 35.844]], "species": ["Zn", "Zn", "Zn", "Zn", "Zn", "Zn", "La", "La", "Sb", "Sb", "Ga", "Ga", "La", "Sb", "Sb", "Ga", "Ga", "Sb", "Sb", "Ga", "Ga", "Sb", "Sb", "Ga", "Ga", "Sb", "Sb", "Ga", "Ga", "Sb", "Sb", "Ga", "Ga", "Sb", "Sb", "La", "La", "Ga", "Ga", "Sb", "Zn", "La", "La", "Zn", "Zn", "Zn", "Zn", "Zn", "Zn", "Zn", "Zn", "La", "La", "Zn", "Zn"], "cartesian_positions_angstrom": [[-2.073, 4.298, -14.522], [-0.032, 2.211, -14.513], [0.05, 6.436, -14.509], [2.152, 4.379, -14.501], [-2.162, 6.497, -13.324], [-2.161, 2.185, -13.216], [-4.319, 4.336, -11.872], [0.032, 4.335, -11.824], [-2.148, 6.498, -10.669], [-2.15, 2.174, -10.596], [3.414, 4.334, -8.694], [0.914, 4.336, -8.645], [-2.173, 4.354, -8.17], [-0.003, 2.169, -6.95], [0.003, 6.512, -6.952], [-2.168, 2.168, -5.366], [2.168, 2.168, -5.366], [-2.168, 4.336, -3.833], [2.168, 4.336, -3.833], [0.0, 0.0, -2.3], [0.0, 4.336, -2.3], [0.0, 2.168, -0.766], [0.0, 6.504, -0.766], [-2.168, 2.168, 0.766], [2.168, 2.168, 0.766], [-2.168, 4.336, 2.3], [2.168, 4.336, 2.3], [0.0, 0.0, 3.833], [0.0, 4.336, 3.833], [0.0, 2.168, 5.366], [0.0, 6.504, 5.366], [-2.171, 2.166, 6.898], [2.173, 2.172, 6.907], [-2.201, 4.328, 8.54], [2.136, 4.347, 8.548], [0.031, 2.167, 9.84], [-0.024, 6.503, 9.956], [-1.898, 4.114, 11.27], [2.458, 4.552, 11.285], [2.032, 2.165, 12.457], [1.828, 6.503, 12.564], [-0.054, 4.345, 13.805], [4.286, 4.319, 13.848], [2.123, 6.5, 14.956], [2.12, 2.163, 15.251], [-0.139, 2.212, 16.345], [0.035, 6.456, 16.353], [2.061, 4.416, 16.35], [-2.182, 4.246, 16.351], [4.274, 4.336, 17.544], [-0.059, 4.336, 17.702], [2.107, 2.166, 18.814], [2.112, 6.504, 18.902], [4.291, 4.327, 19.976], [-0.054, 4.328, 20.15]]}, "structure_relaxed_in_r2scan": {"lattice_angstrom": [[4.336, 4.336, 0.0], [-4.336, 4.336, 0.0], [4.295, -0.012, 35.73]], "species": ["Zn", "Zn", "Zn", "Zn", "Zn", "Zn", "La", "La", "Sb", "Sb", "Ga", "Ga", "La", "Sb", "Sb", "Ga", "Ga", "Sb", "Sb", "Ga", "Ga", "Sb", "Sb", "Ga", "Ga", "Sb", "Sb", "Ga", "Ga", "Sb", "Sb", "Ga", "Ga", "Sb", "Sb", "La", "La", "Ga", "Ga", "Sb", "Zn", "La", "La", "Zn", "Zn", "Zn", "Zn", "Zn", "Zn", "Zn", "Zn", "La", "La", "Zn", "Zn"], "cartesian_positions_angstrom": [[-2.162, 4.22, -14.473], [-0.081, 2.202, -14.479], [0.132, 6.499, -14.482], [2.133, 4.426, -14.477], [-2.138, 6.484, -13.405], [-2.143, 2.154, -13.136], [-4.326, 4.338, -11.888], [0.024, 4.331, -11.856], [-2.147, 6.51, -10.709], [-2.156, 2.163, -10.516], [3.412, 4.344, -8.678], [0.916, 4.35, -8.637], [-2.172, 4.363, -8.191], [-0.008, 2.171, -6.952], [0.008, 6.51, -6.951], [-2.168, 2.168, -5.366], [2.168, 2.168, -5.366], [-2.168, 4.336, -3.833], [2.168, 4.336, -3.833], [0.0, 0.0, -2.3], [0.0, 4.336, -2.3], [0.0, 2.168, -0.766], [0.0, 6.504, -0.766], [-2.168, 2.168, 0.766], [2.168, 2.168, 0.766], [-2.168, 4.336, 2.3], [2.168, 4.336, 2.3], [0.0, 0.0, 3.833], [0.0, 4.336, 3.833], [0.0, 2.168, 5.366], [0.0, 6.504, 5.366], [-2.171, 2.169, 6.883], [2.177, 2.172, 6.91], [-2.216, 4.317, 8.512], [2.123, 4.362, 8.514], [0.034, 2.172, 9.846], [-0.011, 6.507, 9.951], [-1.909, 4.122, 11.233], [2.439, 4.556, 11.24], [2.067, 2.172, 12.429], [1.914, 6.507, 12.477], [-0.046, 4.354, 13.749], [4.295, 4.323, 13.77], [2.139, 6.506, 14.89], [2.133, 2.169, 15.283], [-0.174, 2.184, 16.298], [0.109, 6.491, 16.305], [2.093, 4.47, 16.291], [-2.214, 4.203, 16.291], [4.275, 4.337, 17.489], [-0.059, 4.334, 17.54], [2.131, 2.16, 18.658], [2.124, 6.506, 18.919], [4.277, 4.344, 20.032], [-0.056, 4.337, 20.091]]}}], "notes_on_the_results": {"notes": ["the chemical potentials given are in the middle of the range that the two crystals allow; the search could add or remove atoms at those, as if from a reservoir, and the interface energy includes what that gained; had the two crystals been their only source, with pure elements left over, the same cells would give about 0.1 J/m², or less if those elements reacted in turn", "at electron barriers under 0.20 eV the Fermi level is inside r²SCAN's own conduction band, whose electrons may hold the barrier up", "at hole barriers under −0.07 eV the Fermi level is inside r²SCAN's own valence band, whose holes may hold the barrier up", "in its cell the two crystals have mixed, so the interface isn't abrupt: the barrier there is that of the mixed layer found, and not of the contact's own crystal and face, and the interface energy includes the heat of that reaction, as far as this thin cell and short search let it go", "the calculated gap is 0.2 to 0.4 eV narrower than the measured one"]}, "run_times": ["structure search with the learned potential PET-MAD, 2 runs (55 to 68 atoms): 238 to 447 s each on 16 vCPUs (AMD EPYC).", "r²SCAN relaxation in our DFT code (55 atoms): 44 s on 16 vCPUs (AMD EPYC).", "r²SCAN single point in our DFT code (55 atoms): 87 s on 16 vCPUs (AMD EPYC)."]}